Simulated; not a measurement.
{"formula": "InGeSe", "space_group": "R-3m", "property": "doping limits", "method": {"name": "r²SCAN+rVV10 supercells of the charged native defects, at one k-point, corrected for their size, and set against HSE06's band edges", "program": "VASP 6.6.1, with our DFT code for the band edges and the permittivity, and pydefect 0.10.1 for the correction", "known_error": "Where two crystals' limits differed by 0.75 eV or more, the one with the lower value had reached the higher measured carrier density in 26 of 26 p-type pairs, mostly against three oxides, and 36 of 47 n-type ones, and in wide gaps the limits can be too hopeful by 0.7 eV or more."}, "notes": ["A limit is the Fermi level at which the first of these native defects costs nothing, and says nothing of whether a dopant dissolves or is shallow."], "caution": "The crystal's structure or ground state is in some doubt; see the notes after the results.", "values": {"host_band_gap_eV": 0.75, "p_type_limit_above_valence_band_eV": -0.54, "n_type_limit_below_conduction_band_eV": -0.66, "growth_for_these_limits": "the best for each doping"}, "structure": {"cell": {"a": 4.016, "c": 35.146}, "sites": [["In", "6c", 0, 0, 0.2529], ["Ge", "6c", 0, 0, 0.1784], ["Se", "6c", 0, 0, 0.3779]], "relaxed_in": "r²SCAN+rVV10", "starting_structure": "a calculated one from the Alexandria database"}, "ground_state": {"method": "r²SCAN+rVV10", "program": "our DFT code", "energy_above_hull_meV_per_atom": 6, "magnetic_order": "none"}, "notes_on_the_results": {"notes": ["The limits are from vacancies of In, Ge and Se; interstitial In, Ge and Se; the antisites In on Ge, In on Se, Ge on In, Ge on Se, Se on In and Se on Ge. Net charges are in brackets, with any spin. The elements' usual charges are no guide here, so each is taken with its electrons paired at growing charges of both signs, up to one that is too great for it, and beyond 4 only as far as its ions' full charges lead. Unpaired electrons are tried where one of those states has a level for them. A listed state needn't be the defect's stable one anywhere in the gap, and at a high charge may include carriers that the host traps beside it. A defect that rebuilds its bonds in a way that wasn't calculated may cost less, which would make a limit too hopeful. The supercell has 48 atoms, and its images lie 10.6 Å apart. There, at one mean-value k-point, away from Γ, VASP relaxed 158 defect structures with PBEsol, and then, with r²SCAN+rVV10, each defect's best at each charge that it held. A relaxation stops, often at its first step in the second functional, once it is predicted to gain under 4 meV more in the first or 8 meV in the second, and that gain is counted. One that runs out of steps may have up to 50 meV left. The size correction (after Kumagai and Oba) uses a static permittivity of 8.6 to 12.0 by axis, from our DFT code's perturbation theory with r²SCAN. That functional gives this crystal a direct gap of only 0.43 eV, so the permittivity is a rough one, from a coarse k-mesh that avoids the points of high symmetry.", "Aligned by the mean electrostatic potential, HSE06's valence-band top lies 0.15 eV below r²SCAN+rVV10's, and its conduction-band bottom 0.19 eV above r²SCAN+rVV10's, whose gap is 0.41 eV with the supercell's settings. The chemical potentials are bounded by the crystal's competing phases, calculated in our DFT code with r²SCAN+rVV10 at 0 K. Any lower form of its own formula is ignored. These energies put the crystal 6 meV per atom above its competing phases of other formulas, which is within the functional's error, so it is taken as level with them, which narrows the chemical potentials' range or fixes them.", "p-type limit: −0.54 eV, counted from the valence-band top into the gap, and so inside the band. Only with the Fermi level there would interstitial In (3+) and Ge on In (+) cost nothing. This is with chemical potentials, counted from the elements at 0 K, of −0.45 eV for In, 0.00 eV for Ge and −0.86 eV for Se, in equilibrium with elemental Ge and solid InSe from the Materials Project.", "In that growth, with the Fermi level at the valence-band top, the formation energies, in the order in which the donors would pin it, are 1.62 eV for interstitial In (3+), 0.54 eV for Ge on In (+), 1.26 eV for Se on Ge (2+), 1.29 eV for interstitial In (2+, spin 1/2), 1.39 eV for interstitial Ge (2+), 2.82 eV for In on Se (3+), 4.51 eV for interstitial Ge (4+), 3.38 eV for interstitial Ge (3+, spin 1/2), 1.16 eV for interstitial In (+), 2.40 eV for the Se vacancy (2+), 2.61 eV for In on Se (2+, spin 1/2), 5.31 eV for Ge on Se (4+), 3.99 eV for Ge on Se (3+, spin 1/2), 1.52 eV for Se on Ge (+, spin 1/2), 6.53 eV for interstitial Se (4+), 3.30 eV for Ge on Se (2+), 3.60 eV for the Ge vacancy (2+), 5.43 eV for interstitial Se (3+, spin 1/2), 3.93 eV for interstitial Se (2+), 2.11 eV for the Se vacancy (+, spin 1/2), 2.23 eV for interstitial Ge (+, spin 1/2), 2.31 eV for In on Se (+), 2.78 eV for interstitial Se (+, spin 1/2), 3.24 eV for Ge on Se (+, spin 3/2) and 3.75 eV for Se on In (+). Where a defect costs more at a greater charge, by these energies it never takes that charge with the Fermi level in the gap. Interstitial In (3+) has 6 Se at 2.79 to 2.82 Å.", "n-type limit: −0.66 eV, counted from the conduction-band bottom into the gap, and so inside the band. Only with the Fermi level there would the In vacancy (3−) and In on Ge (−) cost nothing. This is with chemical potentials, counted from the elements at 0 K, of −0.46 eV for In, 0.00 eV for Ge and −0.85 eV for Se, in equilibrium with elemental Ge and solid InSe from the Materials Project.", "In that growth, with the Fermi level at the conduction-band bottom, the formation energies, in the order in which the acceptors would pin it, are 1.98 eV for the In vacancy (3−), 0.66 eV for In on Ge (−), 1.57 eV for Ge on Se (2−), 3.15 eV for the Ge vacancy (4−), 1.61 eV for the Ge vacancy (2−), 2.47 eV for the Ge vacancy (3−, spin 1/2), 1.92 eV for the In vacancy (2−, spin 1/2), 2.93 eV for Se on In (3−), 2.00 eV for the Se vacancy (2−), 3.14 eV for the Se vacancy (3−, spin 1/2), 4.35 eV for Se on Ge (4−), 4.61 eV for the Se vacancy (4−), 3.50 eV for Se on Ge (3−, spin 1/2), 3.59 eV for In on Se (3−), 2.65 eV for Se on Ge (2−), 2.71 eV for Se on In (2−, spin 1/2), 2.98 eV for In on Se (2−, spin 1/2), 6.27 eV for interstitial Ge (4−), 1.61 eV for Ge on In (−), 1.70 eV for Ge on Se (−, spin 1/2), 1.74 eV for the Se vacancy (−, spin 1/2), 1.77 eV for the In vacancy (−), 3.64 eV for interstitial Ge (2−), 5.54 eV for interstitial Ge (3−, spin 1/2), 1.89 eV for the Ge vacancy (−, spin 1/2), 3.93 eV for interstitial Se (2−), 6.18 eV for interstitial In (3−), 2.40 eV for Se on Ge (−, spin 1/2), 2.56 eV for In on Se (−), 2.59 eV for Se on In (−), 3.62 eV for interstitial Se (−, spin 1/2) and 3.76 eV for interstitial In (−). Where a defect costs more at a greater charge, by these energies it never takes that charge with the Fermi level in the gap. Around the In vacancy (3−), its nearest Ge (at first 2.62 Å away) moves about 0.6 Å inwards, and its 3 nearest Se (at first 2.64 Å away) move about 0.2 Å inwards.", "The In vacancy (+), the Ge vacancy (4+), the Ge vacancy (+), the Ge vacancy (3+), the Se vacancy (4+), the Se vacancy (3+), In on Ge (+), In on Se (5+), In on Se (4+), Ge on In (3+), Ge on In (2+), Se on In (3+), Se on In (2+), Se on Ge (4+) and Se on Ge (3+) are left out, since each doesn't hold that charge here, and takes electrons from the valence band or from distant atoms. Interstitial In (2−), interstitial Ge (−), interstitial Se (4−), interstitial Se (3−), In on Ge (3−), In on Ge (2−), Ge on In (3−), Ge on In (2−), Ge on Se (4−), Ge on Se (3−), Se on In (5−) and Se on In (4−) are left out, since each doesn't hold that charge here, and gives electrons to the conduction band or to distant atoms. Whether a defect holds a charge was tested only in PBEsol or r²SCAN, so a state that is left out might be held with the Fermi level between r²SCAN's band edge and HSE06's. Both limits lie beyond r²SCAN's own band edges, so such a state could pin the Fermi level sooner. A hole or an electron in a wide orbital that is made of a band's own states is taken to move with that band's edge from r²SCAN to HSE06. The formation energies above include that change, which is 0.31 eV for the Ge vacancy (2+), 0.15 eV for the Se vacancy (+, spin 1/2), 0.31 eV for interstitial Ge (4+), 0.19 eV for interstitial Ge (+, spin 1/2), 0.15 eV for interstitial Ge (3+, spin 1/2), 0.62 eV for interstitial Se (4+), 0.62 eV for interstitial Se (3+, spin 1/2), 0.31 eV for Ge on Se (4+), 0.15 eV for Ge on Se (3+, spin 1/2), 0.31 eV for Ge on Se (+, spin 3/2), 0.37 eV for the Se vacancy (4−), 0.37 eV for interstitial In (3−), 0.37 eV for interstitial Ge (4−) and 0.56 eV for interstitial Ge (3−, spin 1/2).", "The remaining notes are on the crystal's structure and ground state.", "In r²SCAN+rVV10, a gap as narrow as this crystal's is often half the real one, or less."]}, "run_times": {"this_property": ["Our DFT code, r²SCAN single point, 2 runs (6 atoms): 4 s (100 k-points) and 13 s (338 k-points) on 4 vCPUs.", "Our DFT code, r²SCAN single point with band energies, 3 runs (6 atoms): from 6 s (98 k-points, bands at 4 k-points) to 8 s (169 k-points, bands at 88 k-points) on 4 vCPUs, summing to 21 s.", "Our DFT code, HSE06 single point (6 atoms, 98 k-points): 21 s on 16 vCPUs (AMD EPYC).", "Our DFT code, r²SCAN DFPT permittivity and Born charges with their ground state (6 atoms, 64 k-points): 5.1 min on 4 vCPUs (AMD EPYC).", "Our DFT code, r²SCAN DFPT Γ-point phonons with their ground state (6 atoms, 64 k-points): 9.5 min on 4 vCPUs (AMD EPYC).", "pydefect, finite-size charge corrections, 216 runs: 2 to 4 s each on 4 vCPUs, summing to 8.1 min.", "Its runs, timed or not, include those on the perfect crystal, and any on an element, but not those behind its hull of competing phases."]}}